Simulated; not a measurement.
{"formula": "Sc4MgHf", "space_group": "P4/mmm", "property": "plasma frequency and Fermi velocity", "method": {"name": "r²SCAN", "program": "The DFT code and BoltzTraP2 26.3.1", "known_error": "In our tests on 28 metals, its plasma frequencies missed the measured ones by 13% in the median and were mostly too high, most of all in the magnets Fe and FeSn, at 1.7 and 2.6 times the measured."}, "notes": ["BoltzTraP2 interpolated the bands from 900 irreducible k-points. The sums over the Fermi surface are at 300 K, without spin–orbit coupling. The plasma frequency is Drude's, unscreened. All electrons are taken to have one mean free path λ, which isn't calculated. Correlations that make electrons heavier are left out.", "These are the figures of the magnetic order that is given, and can change much with that order.", "The remaining notes are on the crystal's structure and ground state.", "r²SCAN can give a metal moments that are too large, or that the real one lacks, and can choose the wrong order."], "structure": {"cell": {"a": 3.265, "c": 13.5}, "sites": [["Sc", "2g", 0, 0, 0.3379], ["Sc", "2h", 0.5, 0.5, 0.1661], ["Mg", "1a", 0, 0, 0], ["Hf", "1d", 0.5, 0.5, 0.5]], "relaxed_in": "r²SCAN", "starting_structure": "a calculated one from the Alexandria database"}, "values": {"plasma_frequency_eV": 2.18, "rms_fermi_velocity_1e5_m_per_s": 2.62, "resistivity_times_mean_free_path_1e-16_ohm_m2": 29.2, "lowest_plasma_frequency_eV": 0.82, "highest_plasma_frequency_eV": 2.6, "resistivity_times_mean_free_path_along_best_axis_1e-16_ohm_m2": 20.8, "resistivity_times_mean_free_path_along_worst_axis_1e-16_ohm_m2": 157}, "ground_state": {"method": "r²SCAN", "program": "dft", "energy_above_hull_meV_per_atom": 52, "magnetic_order": "antiferromagnetic"}, "notes_on_the_results": {"notes": ["The plasma frequency is 2.60 eV in the ab plane and 0.82 along c, with a root mean square of 2.18. On their own k-mesh, these sums have 0.63 states per eV and atom at the Fermi level.", "The resistivity times λ is 20.8 × 10⁻¹⁶ Ω m² in the ab plane and 157 along c, with a harmonic mean of 29.2."]}, "run_times": {"this_property": ["r²SCAN single point with band energies, 7 runs (6 atoms, 676 k-points, spin-polarised): from 28 s (bands at 156 k-points) to 47 s (bands at 900 k-points) on 16 vCPUs (AMD EPYC), summing to 4.0 min.", "BoltzTraP2, band interpolation and Boltzmann transport, 4 runs (6 atoms, 14 bands): from 4 s (70 irreducible k-points) to 9 s (900 irreducible k-points) on 4 vCPUs (Intel Xeon), summing to 23 s.", "Together these used 66 vCPU-minutes."]}}